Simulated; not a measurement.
{"formula": "BaZnNpO5", "space_group": "C2/c", "property": "magnetic ground state among collinear orders", "method": {"name": "r²SCAN", "program": "dft", "known_error": "On compounds of Ce, Yb and the actinides in our tests, it told rightly whether a magnet has a net moment or is an antiferromagnet in 29 of 41, and gave moments to 30 of 43 that have no magnetic order."}, "notes": ["The moments are spins alone, and a site's is that within a sphere whose radius is about 0.4 of its atom's shortest bond.", "A label such as O2 counts that element's sites, in the structure's order.", "The values with spin–orbit coupling rest on a further run, with no atom moved and the spins started along c. All the others leave it out. A small change in an actinide's spin doesn't show that the coupling matters little.", "A partly filled 5f shell has several states in r²SCAN, and a calculation can end in one that is up to 0.1 eV per atom above the lowest, with another gap and another ranking of the magnetic orders.", "The moments on neptunium are the spins alone, without the orbital moment, which opposes the spin and is usually as large or larger. The real moments on neptunium, and their order, may be quite different, or they may vanish.", "r²SCAN puts the filled 5f levels of neptunium too high and the empty ones too low, so the real gap may be much wider than r²SCAN's, as it was by 1.5 to 2 eV in our tests of three dioxides.", "With spin–orbit coupling a gap in r²SCAN is usually too narrow, so it needn't be nearer the real one than the gap without."], "caution": "Some of these results are doubtful; see the notes after them.", "values": {"magnetic_order": "antiferromagnetic", "kind_of_order_is_decided_in_this_method": true, "net_moment_μB_per_formula_unit": 0.0, "site_moments_μB": {"Np": [1.01, -1.01], "O2": [0.04, -0.04], "O3": [0.04, -0.04]}, "with_spin_orbit": {"sizes_of_spin_moments_μB": {"Np": 0.93}}, "without_it_on_the_same_k_points": {"sizes_of_spin_moments_μB": {"Np": 1.01}}, "list_of_orders": [{"order": "spins opposed in all of the Np–Np pairs at 4.00 Å and all at 6.08 Å", "energy_meV_per_magnetic_atom": -5.0}, {"order": "the ground state's order (spins opposed in all of the Np–Np pairs at 4.00 Å and none at 6.08 Å)", "energy_meV_per_magnetic_atom": -4.8}, {"order": "spins opposed in all of the Np–Np pairs at 4.00 Å and half at 6.08 Å", "energy_meV_per_magnetic_atom": -4.3}, {"order": "spins opposed in half of the Np–Np pairs at 4.00 Å and all at 6.08 Å", "energy_meV_per_magnetic_atom": -2.6}, {"order": "parallel spins", "energy_meV_per_magnetic_atom": 0}]}, "structure": {"cell": {"a": 7.244, "b": 9.771, "c": 7.991, "beta": 113.9}, "sites": [["Ba", "4e", 0, 0.333, 0.25], ["Zn", "4e", 0, 0.6912, 0.25], ["Np", "4a", 0, 0, 0], ["O", "4e", 0, 0.0655, 0.25], ["O", "8f", 0.091, 0.1959, 0.5951], ["O", "8f", 0.2077, 0.4398, 0.9074]], "relaxed_in": "r²SCAN", "starting_structure": "a calculated one from the Alexandria database"}, "ground_state": {"method": "r²SCAN", "program": "dft", "energy_above_hull_meV_per_atom": 69}, "notes_on_the_results": {"notes": ["By their coarse meshes of k-points, the list's energies can be several meV off.", "Spins are opposed in all of the Np–Np pairs at 4.00 Å. The spins form alternating (001) layers, 3.7 Å apart. The pairs that O bridges at over 140° are Np–O–Np at 4.00 Å (144°), all opposed.", "This is the lowest state found from nine collinear starts. The list's distances and energies, per Np, are from rougher runs with fewer k-points, on the structure relaxed from parallel spins. With the full k-points, and relaxed only where that promised a gain, this state lies 4.8 meV per Np below parallel spins. Relaxing this order promised next to no gain, so its structure is the one to which the parallel start relaxed. The order that is lowest in the list has no final run to set against this one, so the pattern of the opposed spins is in doubt. The list leaves out further states, from −2.3 up."]}}